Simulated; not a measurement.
{"formula": "EuLu2F8", "space_group": "C2/m", "property": "electric field gradients and quadrupole couplings", "method": {"name": "r²SCAN", "program": "dft", "known_error": "In our tests on 74 crystals, none a known magnet or with a U, 83 quadrupole couplings lay typically 10% from the measured ones, but small ones can be far off, and in four salts with nearly degenerate d orbitals Fe's Mössbauer splittings were mostly 1.6 to 3 times too large."}, "notes": ["The gradients are for atoms at rest. Vzz is the tensor's principal value of largest size. A coupling is the size of eQVzz/h, for the isotope's tabulated quadrupole moment Q (Stone, IAEA, INDC(NDS)-0833, 2021). A site's number counts its element's sites in the structure's order.", "Spin–orbit coupling is left out, which can move the gradients at and beside Eu and Lu. In our tests it moved some heavy elements' by next to nothing, and Bi's in Bi₂Se₃ by over half.", "We haven't compared a gradient at Eu with measurement, so the known error doesn't cover it.", "The gradients are those of the magnetic state, whose order, uneven filling of the orbitals or slight distortion can give a site a gradient or an asymmetry that the structure's symmetry forbids. Where it makes a site's atoms differ, the largest is given. An NQR line leaves out the hyperfine field of that order, which would split it.", "The remaining notes are on the crystal's structure and ground state.", "r²SCAN can make the volume of a compound of divalent Eu 5% too small.", "r²SCAN puts europium's filled 4f states too high, so the real gap may be much wider than r²SCAN's.", "r²SCAN can choose the wrong magnetic order, or give one to a crystal that really has none."], "caution": "Some of these results are doubtful; see the notes after them.", "values": {"sites": {"Eu": {"Vzz_1e21_V_per_m2": 7.22, "asymmetry": 0.33, "Vzz_axis": "along c", "isotope": "151Eu", "quadrupole_coupling_size_MHz": 158, "highest_NQR_line_MHz": 46.3}, "Lu": {"Vzz_1e21_V_per_m2": 10.4, "asymmetry": 0.03, "isotope": "175Lu", "quadrupole_coupling_size_MHz": 879, "highest_NQR_line_MHz": 188}, "F1": {"Vzz_1e21_V_per_m2": 4.15, "asymmetry": 0.59}, "F2": {"Vzz_1e21_V_per_m2": -5.46, "asymmetry": 0.32}, "F3": {"Vzz_1e21_V_per_m2": -2.12, "asymmetry": 0.86}}}, "structure": {"cell": {"a": 6.8, "b": 10.117, "c": 4.153, "beta": 101.19}, "sites": [["Eu", "2a", 0, 0, 0], ["Lu", "4h", 0, 0.3225, 0.5], ["F", "4g", 0, 0.2518, 0], ["F", "4i", 0.3841, 0, 0.2111], ["F", "8j", 0.1888, 0.1365, 0.5708]], "relaxed_in": "r²SCAN", "starting_structure": "a calculated one from the Alexandria database"}, "ground_state": {"method": "r²SCAN", "program": "dft", "energy_above_hull_meV_per_atom": 6, "magnetic_order": "ferromagnetic", "kind_of_order_is_decided_in_this_method": false}, "notes_on_the_results": {"notes": ["Where the asymmetry is near 1, Vzz's sign and axis say little.", "The remaining notes are on the crystal's structure and ground state.", "The magnetic order is undecided, since the lowest states are too close to rank with confidence.", "The gap depends on the order: in r²SCAN and on the same k-points, another state, with opposed spins and no net moment, has a gap that is 0.08 eV wider."]}, "run_times": {"this_property": ["r²SCAN single point with electric field gradients (11 atoms, 288 k-points, spin-polarised): 57 s on 16 vCPUs (Intel Xeon)."]}}